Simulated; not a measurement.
{"material": "YRh₂ on α-Ga₂O₃(0001)", "family": "contacts to zinc oxide and gallium oxide", "design": {"semiconductor": "alpha-Ga2O3", "face": "(0001)", "contact": "YRh2"}, "name": "YRh₂ on α-Ga₂O₃(0001)", "semiconductor": "alpha-Ga2O3", "semiconductor_face": "(0001)", "contact": "YRh2", "contact_structure": "relaxed from COD 1537870", "contact_space_group": "Fd-3m", "spin": "none, so any magnetic order is left out", "terminating_element": null, "segregated_element": null, "method": "Periodic cells of alternating semiconductor and contact, each with two interfaces and its own orientation of the contact, which takes the strain. The learned potential PET-MAD chose each cell's endings and arrangement. Our DFT code then relaxed all but the semiconductor's middle in r²SCAN (PAW, 480 eV). A barrier joins r²SCAN's Fermi level to the bulk's HSE06 band edges through the electrostatic potential in that middle, with spin–orbit coupling in the valence edge. It and the interface energy are means of the cell's two interfaces. The interface energy is against the bulk semiconductor and the strained contact, whose strain energy is the learned potential's, at the chemical potentials given, which are in the middle of any range that is left free, and against the pure element for any added atoms. That with no reservoir has each cell at the potentials that favour it least, of those that the two crystals allow. A relaxation has settled once its forces are under 0.12 eV/Å and the next step promises under 0.03 eV, or once they are under 0.35 eV/Å and two steps have gained under 0.03 eV.", "check_against_measurements": {"summary": "This method failed its comparison with measurements on such contacts. Against published electron barriers of 28 contacts on ZnO and β-Ga₂O₃, it was 0.57 eV off (root mean square), and 0.28 eV too low on average. The difference between two contacts was 0.75 eV off, which is worse than the 0.25 eV of predicting none, as it makes barriers vary with the metal far more than measured ones do. Compounds and interface energies are unchecked. That comparison came before the search was made to favour stoichiometric faces, and a rerun of most of its cases was still worse than predicting none. The calculated gaps of ZnO and β-Ga₂O₃ are only 2.50 and 4.19 eV, against a measured 3.35 (as quoted in Allen's thesis, University of Canterbury, 2008) and 4.88 (as quoted by Mock et al., Physical Review B 96, 245205, 2017), so hole barriers are probably too low. So these values are this method's, and aren't known to be a real contact's.", "properties": {}}, "notes": ["every interface is clean and at 0 K; the search lets the outer 3 to 4 Å of each crystal mix, which for a reactive metal can take up most or all of the contact, as that may be only 11 Å thick", "the search is short and can miss the lowest arrangement, and the barriers have no image lowering or band bending", "the k-mesh is shifted to leave out the zone's centre, so states at a band's very edge aren't sampled; a negative barrier means that the Fermi level lies in the band, and its size is rough", "VASP supplied the band edges' small steps from the k-mesh to the true extrema, and the spin–orbit shift", "in choosing the cells, any more or less O than a stoichiometric face has was priced at whichever end of the semiconductor's range of chemical potentials favours it least"], "caution": "Some of these results are doubtful; see the notes after them.", "electron_barrier_eV": 0.36, "hole_barrier_eV": 4.26, "hse06_band_gap_eV": 4.62, "interface_energy_J_per_m2": -2.45, "interface_energy_with_no_reservoir_J_per_m2": -0.05, "values_are": "means over the cells", "cells_without_a_result": 0, "barrier_standard_error_eV": 0.44, "barrier_standard_error_is": "from these cells' scatter", "chemical_potentials_against_the_elements_eV": {"Ga": -2.59, "O": -1.72, "Y": -1.18, "Rh": -0.59}, "cells": [{"contact_face": "(111)", "contact_strains_percent": [-6.0, -6.0], "area_angstrom2": 43.0, "formula": "Ga31O53Rh24Y17", "electron_barrier_eV": -0.08, "hole_barrier_eV": 4.7, "interface_energy_J_per_m2": -3.09, "rough_electron_barriers_at_the_semiconductors_upper_and_lower_faces_from_the_field_in_its_middle_eV": [0.63, -0.79], "depth_of_the_deepest_atom_whose_bonding_differs_from_the_bulks_angstrom": 3.8, "k_mesh": [6, 4, 1], "largest_force_eV_per_angstrom": 0.119, "relaxation_settled": true, "thickest_mixed_layer_angstrom": 2.0, "contact_atoms": 41, "contact_atoms_over_3.6_angstrom_from_the_semiconductors": 29, "structure_from_the_learned_potential": {"lattice_angstrom": [[4.984, 0.0, 0.0], [0.0, 8.633, 0.0], [-2.43, -1.058, 36.716]], "species": ["Rh", "Rh", "Rh", "Rh", "Rh", "Rh", "Y", "Y", "Y", "Y", "O", "O", "O", "O", "O", "O", "Ga", "Ga", "Ga", "Ga", "O", "O", "O", "O", "O", "O", "Ga", "Ga", "Ga", "Ga", "O", "O", "O", "O", "O", "O", "Ga", "Ga", "Ga", "Ga", "O", "O", "O", "O", "O", "O", "Ga", "Ga", "Ga", "Ga", "O", "O", "O", "O", "O", "O", "Ga", "Ga", "Ga", "Ga", "O", "O", "O", "O", "O", "O", "Ga", "Ga", "Ga", "Ga", "O", "O", "O", "O", "O", "O", "Ga", "Ga", "Ga", "Ga", "O", "O", "O", "O", "O", "O", "Ga", "Ga", "Ga", "O", "O", "Y", "O", "Y", "O", "Y", "O", "Rh", "Rh", "Y", "Y", "Rh", "Rh", "Rh", "Rh", "Rh", "Rh", "Y", "Y", "Rh", "Rh", "Y", "Y", "Rh", "Rh", "Rh", "Rh", "Rh", "Rh", "Y", "Y", "Rh", "Rh", "Y", "Y"], "cartesian_positions_angstrom": [[3.878, 5.866, -13.228], [1.421, 1.494, -13.059], [2.653, 7.964, -12.48], [1.332, 5.93, -13.223], [3.869, 1.531, -12.894], [0.168, 3.732, -12.697], [5.111, 7.788, -11.261], [2.581, 4.524, -11.065], [0.032, 2.422, -10.099], [2.483, 7.586, -9.004], [1.065, 0.493, -9.526], [4.536, 7.09, -9.175], [3.639, 1.038, -8.94], [1.922, 3.025, -9.211], [1.708, 5.61, -9.303], [4.201, 4.324, -9.183], [4.962, 8.693, -7.992], [2.627, 4.418, -8.098], [0.12, 5.639, -8.047], [2.397, 1.788, -7.824], [1.081, 7.303, -7.129], [0.824, 1.442, -6.877], [3.589, -0.062, -6.653], [3.301, 3.064, -6.747], [1.042, 4.372, -6.833], [3.408, 5.763, -6.953], [0.046, 2.959, -5.936], [2.541, 7.158, -5.888], [4.928, 0.043, -5.181], [2.5, 4.303, -5.307], [1.716, 8.517, -4.561], [4.218, 1.625, -4.51], [1.513, 2.878, -4.531], [4.244, 4.226, -4.552], [1.747, 5.893, -4.563], [4.02, 7.182, -4.481], [2.492, 1.439, -3.657], [0.0, 5.755, -3.657], [0.0, 2.878, -3.064], [2.492, 7.194, -3.064], [0.757, 4.445, -2.24], [3.249, 2.75, -2.24], [0.979, 1.439, -2.24], [3.249, 0.128, -2.24], [0.757, 7.066, -2.24], [3.471, 5.755, -2.24], [2.492, 4.316, -1.417], [0.0, 0.0, -1.417], [2.492, 1.439, -0.823], [0.0, 5.755, -0.823], [4.228, 1.311, 0.0], [1.736, 3.006, 0.0], [4.005, 4.316, 0.0], [1.736, 5.627, 0.0], [4.228, 7.322, 0.0], [1.513, 8.633, 0.0], [0.0, 2.878, 0.823], [2.492, 7.194, 0.823], [2.492, 4.316, 1.417], [4.984, 8.633, 1.417], [3.249, 5.884, 2.24], [0.757, 4.188, 2.24], [3.471, 2.878, 2.24], [0.757, 1.567, 2.24], [3.249, 8.505, 2.24], [0.979, 7.194, 2.24], [0.0, 5.755, 3.064], [2.492, 1.439, 3.064], [0.0, 2.878, 3.657], [2.492, 7.194, 3.657], [1.716, 2.789, 4.546], [4.218, 4.412, 4.528], [1.564, 5.744, 4.53], [4.232, 7.094, 4.505], [1.674, 0.083, 4.536], [4.01, 1.433, 4.522], [2.511, 4.325, 5.479], [4.947, 8.636, 5.55], [0.016, 5.772, 5.755], [2.458, 1.382, 5.814], [3.396, 0.036, 6.766], [0.981, 4.446, 6.837], [0.823, 1.324, 6.797], [3.212, 2.891, 6.77], [3.428, 5.602, 6.803], [0.678, 7.173, 6.885], [0.045, 2.902, 7.156], [2.498, 7.162, 7.212], [2.631, 3.086, 8.706], [4.509, 3.504, 8.936], [2.307, 6.668, 8.998], [0.177, 5.81, 8.943], [4.696, 7.102, 10.752], [0.529, 2.73, 10.77], [1.135, 4.855, 10.835], [2.506, 7.393, 10.977], [1.694, 0.838, 11.034], [2.611, 4.295, 12.293], [0.136, 0.019, 12.362], [0.075, 5.726, 12.642], [2.706, 1.5, 12.912], [2.582, 5.793, 14.414], [3.982, 3.65, 14.412], [3.796, 7.937, 14.435], [0.199, 1.483, 14.509], [1.303, 7.903, 14.729], [1.492, 3.594, 14.793], [0.09, 5.738, 16.111], [2.705, 1.403, 16.212], [0.133, 2.849, 16.908], [2.64, 7.156, 16.851], [2.642, 4.269, 17.463], [0.18, -0.056, 17.468], [1.448, 2.05, 19.044], [3.948, 6.375, 19.02], [0.183, 4.21, 19.266], [2.68, -0.113, 19.255], [3.931, 2.054, 19.248], [1.441, 6.374, 19.105], [2.665, 4.191, 20.738], [0.173, -0.107, 20.762], [2.628, 1.34, 21.535], [0.168, 5.725, 21.394], [0.174, 2.677, 22.183], [2.652, 7.089, 22.063]]}, "structure_relaxed_in_r2scan": {"lattice_angstrom": [[4.984, 0.0, 0.0], [0.0, 8.633, 0.0], [-2.339, -0.985, 36.764]], "species": ["Rh", "Rh", "Rh", "Rh", "Rh", "Rh", "Y", "Y", "Y", "Y", "O", "O", "O", "O", "O", "O", "Ga", "Ga", "Ga", "Ga", "O", "O", "O", "O", "O", "O", "Ga", "Ga", "Ga", "Ga", "O", "O", "O", "O", "O", "O", "Ga", "Ga", "Ga", "Ga", "O", "O", "O", "O", "O", "O", "Ga", "Ga", "Ga", "Ga", "O", "O", "O", "O", "O", "O", "Ga", "Ga", "Ga", "Ga", "O", "O", "O", "O", "O", "O", "Ga", "Ga", "Ga", "Ga", "O", "O", "O", "O", "O", "O", "Ga", "Ga", "Ga", "Ga", "O", "O", "O", "O", "O", "O", "Ga", "Ga", "Ga", "O", "O", "Y", "O", "Y", "O", "Y", "O", "Rh", "Rh", "Y", "Y", "Rh", "Rh", "Rh", "Rh", "Rh", "Rh", "Y", "Y", "Rh", "Rh", "Y", "Y", "Rh", "Rh", "Rh", "Rh", "Rh", "Rh", "Y", "Y", "Rh", "Rh", "Y", "Y"], "cartesian_positions_angstrom": [[3.803, 5.843, -13.186], [1.368, 1.481, -13.089], [2.559, 7.939, -12.405], [1.251, 5.885, -13.19], [3.802, 1.487, -12.884], [0.074, 3.702, -12.66], [5.022, 7.842, -11.316], [2.478, 4.491, -11.076], [-0.053, 2.442, -10.053], [2.426, 7.643, -9.344], [0.961, 0.554, -9.503], [4.491, 7.092, -9.146], [3.556, 0.991, -8.879], [1.901, 3.028, -9.179], [1.728, 5.608, -9.231], [4.224, 4.328, -9.084], [4.915, 8.645, -7.976], [2.641, 4.424, -8.074], [0.143, 5.667, -8.021], [2.338, 1.783, -7.804], [1.109, 7.3, -7.153], [0.791, 1.426, -6.844], [3.65, -0.084, -6.553], [3.284, 3.024, -6.713], [1.045, 4.371, -6.785], [3.42, 5.67, -6.798], [0.041, 2.961, -5.932], [2.552, 7.152, -5.931], [4.937, 0.039, -5.152], [2.514, 4.328, -5.324], [1.715, 8.515, -4.528], [4.232, 1.616, -4.453], [1.521, 2.891, -4.502], [4.242, 4.204, -4.5], [1.746, 5.906, -4.528], [4.019, 7.184, -4.42], [2.492, 1.439, -3.657], [0.0, 5.755, -3.657], [0.0, 2.878, -3.064], [2.492, 7.194, -3.064], [0.757, 4.445, -2.24], [3.249, 2.75, -2.24], [0.979, 1.439, -2.24], [3.249, 0.128, -2.24], [0.757, 7.066, -2.24], [3.471, 5.755, -2.24], [2.492, 4.316, -1.417], [0.0, 0.0, -1.417], [2.492, 1.439, -0.823], [0.0, 5.755, -0.823], [4.228, 1.311, 0.0], [1.736, 3.006, 0.0], [4.005, 4.316, 0.0], [1.736, 5.627, 0.0], [4.228, 7.322, 0.0], [1.513, 8.633, 0.0], [0.0, 2.878, 0.823], [2.492, 7.194, 0.823], [2.492, 4.316, 1.417], [4.984, 8.633, 1.417], [3.249, 5.884, 2.24], [0.757, 4.188, 2.24], [3.471, 2.878, 2.24], [0.757, 1.567, 2.24], [3.249, 8.505, 2.24], [0.979, 7.194, 2.24], [0.0, 5.755, 3.064], [2.492, 1.439, 3.064], [0.0, 2.878, 3.657], [2.492, 7.194, 3.657], [1.726, 2.785, 4.5], [4.208, 4.418, 4.488], [1.552, 5.735, 4.491], [4.236, 7.09, 4.474], [1.678, 0.091, 4.496], [4.007, 1.42, 4.487], [2.504, 4.319, 5.488], [4.951, 8.621, 5.548], [0.009, 5.76, 5.753], [2.462, 1.383, 5.804], [3.384, 0.02, 6.735], [0.954, 4.427, 6.787], [0.809, 1.323, 6.732], [3.209, 2.888, 6.737], [3.398, 5.608, 6.749], [0.688, 7.182, 6.824], [0.04, 2.885, 7.188], [2.491, 7.155, 7.239], [2.627, 3.025, 8.757], [4.484, 3.415, 8.93], [2.302, 6.653, 9.005], [0.194, 5.762, 9.006], [4.718, 7.084, 10.714], [0.487, 2.677, 10.836], [1.054, 4.783, 10.783], [2.553, 7.443, 10.988], [1.737, 0.835, 11.04], [2.636, 4.218, 12.19], [0.127, 0.046, 12.369], [0.101, 5.734, 12.587], [2.73, 1.546, 12.907], [2.594, 5.925, 14.141], [3.97, 3.748, 14.46], [3.845, 8.015, 14.538], [0.244, 1.588, 14.444], [1.328, 7.988, 14.777], [1.501, 3.747, 14.776], [0.11, 5.82, 16.09], [2.706, 1.503, 16.195], [0.134, 2.929, 16.895], [2.664, 7.219, 16.89], [2.656, 4.308, 17.509], [0.171, -0.022, 17.497], [1.453, 2.073, 19.008], [3.945, 6.377, 19.06], [0.185, 4.2, 19.405], [2.668, -0.112, 19.352], [3.918, 2.066, 19.179], [1.424, 6.377, 19.098], [2.68, 4.198, 20.803], [0.177, -0.061, 20.791], [2.638, 1.393, 21.571], [0.184, 5.786, 21.46], [0.194, 2.719, 22.268], [2.673, 7.12, 22.11]]}}, {"contact_face": "(111)", "contact_strains_percent": [-6.0, -6.0], "area_angstrom2": 43.0, "formula": "Ga36O57Rh26Y16", "electron_barrier_eV": 0.81, "hole_barrier_eV": 3.82, "interface_energy_J_per_m2": -1.82, "rough_electron_barriers_at_the_semiconductors_upper_and_lower_faces_from_the_field_in_its_middle_eV": [0.91, 0.7], "k_mesh": [6, 4, 1], "largest_force_eV_per_angstrom": 0.043, "relaxation_settled": true, "thickest_mixed_layer_angstrom": 0.5, "contact_atoms": 42, "contact_atoms_over_3.6_angstrom_from_the_semiconductors": 31, "structure_from_the_learned_potential": {"lattice_angstrom": [[4.984, 0.0, 0.0], [0.0, 8.633, 0.0], [-0.092, 2.925, 38.571]], "species": ["Rh", "Rh", "Rh", "Rh", "Rh", "Rh", "Y", "Y", "Rh", "Rh", "O", "Y", "Y", "Ga", "Ga", "O", "O", "O", "O", "O", "O", "Ga", "Ga", "Ga", "Ga", "O", "O", "O", "O", "O", "O", "Ga", "Ga", "Ga", "Ga", "O", "O", "O", "O", "O", "O", "Ga", "Ga", "Ga", "Ga", "O", "O", "O", "O", "O", "O", "Ga", "Ga", "Ga", "Ga", "O", "O", "O", "O", "O", "O", "Ga", "Ga", "Ga", "Ga", "O", "O", "O", "O", "O", "O", "Ga", "Ga", "Ga", "Ga", "O", "O", "O", "O", "O", "O", "Ga", "Ga", "Ga", "Ga", "O", "O", "O", "O", "O", "O", "Ga", "Ga", "Ga", "Ga", "O", "O", "O", "O", "O", "O", "Ga", "Ga", "Y", "Y", "O", "O", "Rh", "Rh", "Y", "Y", "Rh", "Rh", "Rh", "Rh", "Rh", "Rh", "Y", "Y", "Rh", "Rh", "Y", "Y", "Rh", "Rh", "Rh", "Rh", "Rh", "Rh", "Y", "Y", "Rh", "Rh", "Y", "Y"], "cartesian_positions_angstrom": [[0.07, 4.222, -14.812], [1.332, 6.433, -14.812], [2.592, 8.559, -14.747], [3.829, 2.096, -14.734], [3.85, 6.387, -14.444], [1.359, 2.053, -14.315], [2.417, 4.35, -12.974], [0.067, 8.546, -12.868], [2.49, 7.217, -12.315], [0.046, 2.789, -12.214], [3.412, 3.691, -11.209], [2.511, 1.622, -10.788], [4.754, 5.609, -10.7], [2.395, 7.244, -9.858], [0.062, 2.832, -9.683], [4.193, 7.086, -9.07], [1.518, 5.712, -9.06], [1.652, 0.176, -9.067], [4.016, 1.406, -9.032], [1.789, 2.786, -8.936], [4.26, 4.392, -8.886], [4.96, 8.606, -8.147], [2.5, 4.347, -8.087], [0.017, 5.746, -7.577], [2.478, 1.44, -7.58], [3.456, 8.626, -6.785], [0.763, 7.317, -6.79], [3.259, 5.645, -6.758], [0.743, 1.31, -6.758], [3.253, 2.991, -6.725], [0.992, 4.324, -6.722], [-0.002, 2.876, -5.892], [2.493, 7.196, -5.903], [4.985, 0.006, -5.309], [2.49, 4.31, -5.282], [1.74, 8.505, -4.516], [4.223, 1.564, -4.5], [1.507, 2.87, -4.494], [4.23, 4.192, -4.497], [1.736, 5.891, -4.502], [4.012, 7.194, -4.515], [2.492, 1.439, -3.657], [0.0, 5.755, -3.657], [0.0, 2.878, -3.064], [2.492, 7.194, -3.064], [0.757, 4.445, -2.24], [3.249, 2.75, -2.24], [0.979, 1.439, -2.24], [3.249, 0.128, -2.24], [0.757, 7.066, -2.24], [3.471, 5.755, -2.24], [2.492, 4.316, -1.417], [0.0, 0.0, -1.417], [2.492, 1.439, -0.823], [0.0, 5.755, -0.823], [4.228, 1.311, 0.0], [1.736, 3.006, 0.0], [4.005, 4.316, 0.0], [1.736, 5.627, 0.0], [4.228, 7.322, 0.0], [1.513, 8.633, 0.0], [0.0, 2.878, 0.823], [2.492, 7.194, 0.823], [2.492, 4.316, 1.417], [4.984, 8.633, 1.417], [3.249, 5.884, 2.24], [0.757, 4.188, 2.24], [3.471, 2.878, 2.24], [0.757, 1.567, 2.24], [3.249, 8.505, 2.24], [0.979, 7.194, 2.24], [0.0, 5.755, 3.064], [2.492, 1.439, 3.064], [0.0, 2.878, 3.657], [2.492, 7.194, 3.657], [1.735, 2.74, 4.5], [4.23, 4.443, 4.49], [1.509, 5.762, 4.492], [4.224, 7.073, 4.504], [1.739, 0.128, 4.516], [4.013, 1.438, 4.518], [2.492, 4.32, 5.28], [4.986, 8.629, 5.317], [0.003, 5.762, 5.89], [2.488, 1.436, 5.902], [3.254, 5.634, 6.712], [0.987, 4.312, 6.716], [3.249, 2.997, 6.743], [0.753, 7.33, 6.761], [3.45, 8.638, 6.788], [0.763, 1.316, 6.8], [2.488, 7.178, 7.572], [0.003, 2.896, 7.57], [2.506, 4.295, 8.084], [4.956, 0.025, 8.162], [4.26, 4.23, 8.896], [1.793, 5.853, 8.93], [4.028, 7.185, 8.981], [4.158, 1.589, 9.014], [1.5, 2.948, 9.056], [1.634, 8.477, 9.122], [0.079, 5.775, 9.689], [2.392, 1.418, 9.797], [4.781, 2.958, 10.719], [2.576, 7.016, 10.786], [3.445, 4.885, 11.22], [3.594, 0.31, 11.246], [0.051, 5.789, 12.25], [2.267, 1.509, 12.324], [4.882, 0.027, 12.919], [2.414, 4.321, 12.993], [1.278, 6.554, 14.374], [1.026, 2.237, 14.445], [3.564, 2.282, 14.828], [3.731, 6.605, 14.806], [2.36, 0.119, 14.88], [4.934, 4.447, 14.89], [4.914, 0.085, 16.333], [2.39, 4.4, 16.359], [4.891, 2.932, 17.057], [2.38, 7.231, 17.034], [2.427, 1.485, 17.669], [4.913, 5.804, 17.667], [4.955, 1.436, 19.264], [2.46, 5.751, 19.265], [1.223, 3.608, 19.274], [3.694, 7.934, 19.228], [3.721, 3.594, 19.463], [1.209, 7.903, 19.448], [2.45, 1.449, 20.983], [4.939, 5.756, 20.972], [2.407, 4.355, 21.619], [4.878, 0.024, 21.589], [4.961, 2.884, 22.295], [2.458, 7.18, 22.248]]}, "structure_relaxed_in_r2scan": {"lattice_angstrom": [[4.984, 0.0, 0.0], [0.0, 8.633, 0.0], [-0.124, 2.893, 38.507]], "species": ["Rh", "Rh", "Rh", "Rh", "Rh", "Rh", "Y", "Y", "Rh", "Rh", "O", "Y", "Y", "Ga", "Ga", "O", "O", "O", "O", "O", "O", "Ga", "Ga", "Ga", "Ga", "O", "O", "O", "O", "O", "O", "Ga", "Ga", "Ga", "Ga", "O", "O", "O", "O", "O", "O", "Ga", "Ga", "Ga", "Ga", "O", "O", "O", "O", "O", "O", "Ga", "Ga", "Ga", "Ga", "O", "O", "O", "O", "O", "O", "Ga", "Ga", "Ga", "Ga", "O", "O", "O", "O", "O", "O", "Ga", "Ga", "Ga", "Ga", "O", "O", "O", "O", "O", "O", "Ga", "Ga", "Ga", "Ga", "O", "O", "O", "O", "O", "O", "Ga", "Ga", "Ga", "Ga", "O", "O", "O", "O", "O", "O", "Ga", "Ga", "Y", "Y", "O", "O", "Rh", "Rh", "Y", "Y", "Rh", "Rh", "Rh", "Rh", "Rh", "Rh", "Y", "Y", "Rh", "Rh", "Y", "Y", "Rh", "Rh", "Rh", "Rh", "Rh", "Rh", "Y", "Y", "Rh", "Rh", "Y", "Y"], "cartesian_positions_angstrom": [[0.088, 4.202, -14.769], [1.352, 6.436, -14.758], [2.625, 8.536, -14.71], [3.835, 2.105, -14.626], [3.861, 6.378, -14.381], [1.37, 2.025, -14.259], [2.387, 4.362, -12.959], [0.064, 8.542, -12.819], [2.488, 7.232, -12.248], [0.007, 2.794, -12.187], [3.329, 3.756, -11.177], [2.515, 1.654, -10.785], [4.716, 5.596, -10.691], [2.373, 7.253, -9.829], [0.068, 2.822, -9.668], [4.185, 7.073, -9.024], [1.508, 5.714, -9.019], [1.652, 0.182, -9.017], [4.003, 1.404, -8.993], [1.782, 2.782, -8.888], [4.256, 4.383, -8.859], [4.952, 8.605, -8.131], [2.498, 4.346, -8.077], [0.017, 5.749, -7.581], [2.474, 1.438, -7.577], [3.454, 8.629, -6.748], [0.757, 7.316, -6.752], [3.261, 5.639, -6.728], [0.744, 1.308, -6.72], [3.248, 2.989, -6.691], [0.988, 4.333, -6.688], [-0.001, 2.878, -5.893], [2.49, 7.194, -5.901], [4.984, 0.007, -5.306], [2.492, 4.309, -5.283], [1.736, 8.503, -4.49], [4.226, 1.563, -4.475], [1.507, 2.875, -4.47], [4.227, 4.19, -4.473], [1.74, 5.888, -4.48], [4.01, 7.196, -4.492], [2.492, 1.439, -3.657], [0.0, 5.755, -3.657], [0.0, 2.878, -3.064], [2.492, 7.194, -3.064], [0.757, 4.445, -2.24], [3.249, 2.75, -2.24], [0.979, 1.439, -2.24], [3.249, 0.128, -2.24], [0.757, 7.066, -2.24], [3.471, 5.755, -2.24], [2.492, 4.316, -1.417], [0.0, 0.0, -1.417], [2.492, 1.439, -0.823], [0.0, 5.755, -0.823], [4.228, 1.311, 0.0], [1.736, 3.006, 0.0], [4.005, 4.316, 0.0], [1.736, 5.627, 0.0], [4.228, 7.322, 0.0], [1.513, 8.633, 0.0], [0.0, 2.878, 0.823], [2.492, 7.194, 0.823], [2.492, 4.316, 1.417], [4.984, 8.633, 1.417], [3.249, 5.884, 2.24], [0.757, 4.188, 2.24], [3.471, 2.878, 2.24], [0.757, 1.567, 2.24], [3.249, 8.505, 2.24], [0.979, 7.194, 2.24], [0.0, 5.755, 3.064], [2.492, 1.439, 3.064], [0.0, 2.878, 3.657], [2.492, 7.194, 3.657], [1.738, 2.742, 4.478], [4.226, 4.445, 4.462], [1.507, 5.76, 4.465], [4.227, 7.075, 4.478], [1.736, 0.132, 4.49], [4.011, 1.436, 4.493], [2.492, 4.323, 5.276], [4.986, 8.629, 5.318], [0.003, 5.762, 5.891], [2.486, 1.438, 5.904], [3.248, 5.637, 6.676], [0.984, 4.307, 6.678], [3.255, 3.0, 6.712], [0.755, 7.332, 6.724], [3.45, 8.638, 6.757], [0.753, 1.315, 6.765], [2.485, 7.183, 7.568], [0.006, 2.896, 7.573], [2.504, 4.292, 8.068], [4.945, 0.03, 8.161], [4.251, 4.238, 8.87], [1.795, 5.854, 8.883], [4.029, 7.176, 8.942], [4.139, 1.588, 8.993], [1.486, 2.938, 8.99], [1.641, 8.469, 9.074], [0.095, 5.776, 9.67], [2.353, 1.414, 9.804], [4.729, 2.969, 10.706], [2.593, 6.998, 10.767], [3.388, 4.828, 11.216], [3.632, 0.252, 11.234], [0.022, 5.786, 12.212], [2.278, 1.499, 12.304], [4.909, 0.065, 12.896], [2.355, 4.326, 12.98], [1.251, 6.59, 14.333], [1.033, 2.27, 14.45], [3.573, 2.292, 14.711], [3.698, 6.605, 14.652], [2.386, 0.151, 14.891], [4.91, 4.487, 14.92], [4.917, 0.052, 16.287], [2.395, 4.383, 16.326], [4.901, 2.883, 17.005], [2.377, 7.186, 16.985], [2.444, 1.449, 17.637], [4.925, 5.777, 17.663], [4.955, 1.403, 19.221], [2.477, 5.72, 19.261], [1.25, 3.58, 19.191], [3.698, 7.908, 19.191], [3.752, 3.561, 19.495], [1.221, 7.87, 19.448], [2.444, 1.423, 20.939], [4.949, 5.723, 20.958], [2.383, 4.33, 21.63], [4.872, 0.002, 21.578], [4.947, 2.857, 22.297], [2.452, 7.144, 22.239]]}}], "notes_on_the_results": {"notes": ["in cells 1 and 2 one or more of the contact's atoms have at least four O neighbours, as in their oxide, which the mixed layer's thickness can miss; the barrier is that of this reacted interface", "in cell 1 the two interfaces together hold much more O than the semiconductor's formula gives, as the search could add and remove atoms; a real contact with less O to draw on could have another barrier", "at electron barriers under 0.27 eV the Fermi level is inside r²SCAN's own conduction band, whose electrons may hold the barrier up", "in 1 of its 2 cells the two crystals have mixed, so the interface isn't abrupt: the barrier there is that of the mixed layer found, and not of the contact's own crystal and face, and the interface energy includes the heat of that reaction, as far as this thin cell and short search let it go", "the search could add or remove atoms at the chemical potentials given, as if from a reservoir, and the interface energy includes what that gained; had the two crystals been their only source, with pure elements left over, the same cells would give −0.05 J/m², or less if those elements reacted in turn"]}, "run_times": ["structure search with the learned potential PET-MAD, 2 runs (125 to 135 atoms): 808 to 819 s each on 16 vCPUs (AMD EPYC).", "r²SCAN relaxation in our DFT code, 2 runs (125 to 135 atoms): 255 to 294 s each on 16 vCPUs (Intel Xeon).", "r²SCAN single point in our DFT code (125 atoms): 513 s on 16 vCPUs (Intel Xeon).", "r²SCAN single point in our DFT code (135 atoms): 203 s on 16 vCPUs (Intel Xeon)."]}